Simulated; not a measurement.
{"formula": "Li2ThS3", "space_group": "C2/m", "property": "electric field gradients and quadrupole couplings", "method": {"name": "r²SCAN", "program": "dft", "known_error": "In our tests on 74 crystals, 83 quadrupole couplings of various elements lay typically 10% from the measured ones, and within 25% four times in five, though small ones can be far off."}, "notes": ["The gradients are for atoms at rest. Vzz is the tensor's principal value of largest size. A coupling is the size of eQVzz/h, for the isotope's tabulated quadrupole moment Q (Stone, IAEA, INDC(NDS)-0833, 2021). A site's number counts its element's sites in the structure's order.", "Spin–orbit coupling is left out, which can move the gradients at and beside Th. In our tests it moved some heavy elements' by next to nothing, and Bi's in Bi₂Se₃ by over half.", "We haven't compared a gradient at Th with measurement, so the known error doesn't cover it.", "The remaining notes are on the crystal's structure and ground state.", "The gap in r²SCAN is typically 20 to 30% too narrow, by our tests."], "values": {"sites": {"Li1": {"Vzz_1e21_V_per_m2": -0.036, "asymmetry": 0.68, "Vzz_axis": "at 15° to its shortest bond (to S)", "isotope": "7Li", "quadrupole_coupling_size_MHz": 0.035, "highest_NQR_line_MHz": 0.019}, "Li2": {"Vzz_1e21_V_per_m2": 0.015, "asymmetry": 0.47, "Vzz_axis": "at 71° to its shortest bond (to S)", "isotope": "7Li", "quadrupole_coupling_size_MHz": 0.015, "highest_NQR_line_MHz": 0.008}, "Li3": {"Vzz_1e21_V_per_m2": 0.027, "asymmetry": 0.42, "Vzz_axis": "along c", "isotope": "7Li", "quadrupole_coupling_size_MHz": 0.026, "highest_NQR_line_MHz": 0.013}, "Th": {"Vzz_1e21_V_per_m2": 8.2, "asymmetry": 0.11, "isotope": "229Th", "quadrupole_coupling_size_MHz": 616, "highest_NQR_line_MHz": 184}, "S1": {"Vzz_1e21_V_per_m2": 1.45, "asymmetry": 0.66, "isotope": "33S", "quadrupole_coupling_size_MHz": 2.43, "highest_NQR_line_MHz": 1.3}, "S2": {"Vzz_1e21_V_per_m2": 1.65, "asymmetry": 0.58, "isotope": "33S", "quadrupole_coupling_size_MHz": 2.76, "highest_NQR_line_MHz": 1.46}}}, "structure": {"cell": {"a": 6.934, "b": 11.975, "c": 6.598, "beta": 110.56}, "sites": [["Li", "2a", 0, 0, 0], ["Li", "2d", 0, 0.5, 0.5], ["Li", "4g", 0, 0.3381, 0], ["Th", "4h", 0, 0.167, 0.5], ["S", "4i", 0.2462, 0, 0.756], ["S", "8j", 0.2471, 0.1685, 0.2485]], "relaxed_in": "r²SCAN", "starting_structure": "a guess, made by putting other elements into another crystal's structure, and relaxing or resizing it with learned potentials"}, "ground_state": {"method": "r²SCAN", "program": "dft", "energy_above_hull_meV_per_atom": 38, "magnetic_order": "none"}, "run_times": {"this_property": ["r²SCAN single point with electric field gradients (12 atoms, 180 k-points): 17 s on 4 vCPUs (Intel Xeon)."]}}